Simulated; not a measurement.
{"formula": "Y3HfP4", "space_group": "Cmmm", "property": "optical response and colour of a metal", "method": {"name": "r²SCAN", "program": "dft", "known_error": "In our tests on 21 metals, its reflectance near 633 nm missed the measured one by 4 percentage points in the median, but by 19 to 28 in copper, TiN and AuAl₂, and in an earlier test by 38 in VN."}, "notes": ["The spectrum is that of independent particles, without local fields or spin–orbit coupling. The free electrons' damping isn't calculated, but taken as 0.1 eV. The transitions between bands are smeared by 0.1 eV, and their lifetimes, which would smooth peaks and dips, are left out.", "A reflectance is a flat surface's at normal incidence, and the colour is that of its mirror reflection in daylight. They and ε are means over polarisations. The film is free-standing and has that mean ε, and the sunlight is AM1.5G. The sphere is far smaller than the wavelength, and a value for a range is a mean over photon energy.", "The lowest plasmon is taken as the first energy at which ε₁ rises through zero with an ε₂ under 2, or under 5 if that zero is sharp. The strongest peak of energy loss can lie far higher."], "structure": {"cell": {"a": 7.876, "b": 11.086, "c": 3.916}, "sites": [["Y", "2a", 0, 0, 0], ["Y", "4f", 0.25, 0.25, 0.5], ["Hf", "2b", 0.5, 0, 0], ["P", "4h", 0.264, 0, 0.5], ["P", "4i", 0, 0.2577, 0]], "relaxed_in": "r²SCAN", "starting_structure": "a calculated one from the Alexandria database"}, "values": {"unscreened_plasma_energy_of_free_electrons_eV": 4.17, "polarisation_of_plasmon_and_onset": "none, as they are those of the mean ε", "lowest_plasmon_eV": 1.07, "interband_onset_eV": null, "width_of_clear_window_above_plasmon_eV": 0.0, "reflectance_percent": {"450 nm": 38, "550 nm": 37, "633 nm": 33, "650 nm": 32}, "permittivity_at_633_nm": {"ε1": 9.2, "ε2": 7.4}, "interband_ε2": {"0.5 eV": 2.1, "0.75 eV": 1.2, "1 eV": 0.81, "1.25 eV": 3.9, "1.5 eV": 6.0, "2 eV": 7.4, "3 eV": 11, "5 eV": 9.4}, "colour_CIELAB": {"L*": 66, "a*": -3, "b*": -3, "C*": 4}, "sunlight_absorbed_by_an_opaque_piece_percent": 60, "daylight_through_a_10_nm_film_percent": 40, "width_of_hyperbolic_range_eV": 0.0, "absorption_of_a_small_sphere_in_water_um2_per_um3": {"400 to 700 nm": 11, "700 to 1350 nm": 11}, "mean_interband_ε2_from_800_to_2500_nm": 2.7}, "ground_state": {"method": "r²SCAN", "program": "dft", "energy_above_hull_meV_per_atom": 12, "magnetic_order": "none"}, "notes_on_the_results": {"notes": ["The free electrons' plasma energy is 4.17 eV (4.1 along a, 4.2 along b and 4.2 along c). With the transitions between bands, the lowest plasmon lies at 1.07 eV, where the mean ε₁ rises through zero and ε₂, with the free electrons' part, is 2.8. With such a loss a zero counts only if its width is under a fifth of its energy, and this one's width is 0.14 eV, which depends on the assumed damping. By axis, the lowest plasmons are: 1.06 eV along a, 1.06 eV along b and 1.07 eV along c.", "Up to 8 eV, the mean ε₂ of the transitions between bands has a local peak of 11 at 2.9 eV. It is already over 1 at 0.3 eV, the lowest energy that is looked at, so no onset is given. But it falls under 1 higher up. Counting only energies below 5 eV, it stays there longest from 0.78 eV, and that stretch ends at 1.03 eV. It is over 1 at the plasmon, so no clear window, in which it would stay under 1, opens there.", "Between 0.5 and 5 eV, a small sphere of it in water absorbs with its most prominent peak at 0.99 eV, where its cross-section for each volume is 42 μm² per μm³ and ε is −3.5 + 2.3i for the polarisation that absorbs most. The sphere's plasmon needs ε₁ near −3.5 and a small ε₂.", "From 5.99 eV to 6.63 eV, ε₁ is negative for one polarisation and positive for another. But to count as hyperbolic it has to be larger in size than ε₂ in both, and no such range is 0.05 eV wide. Within that stretch it comes nearest at 6.20 eV, where ε is 0.71 + 7.7i along a, 0.10 + 7.4i along b and −0.56 + 8.0i along c."]}, "run_times": {"this_property": ["r²SCAN single point with independent-particle optics (8 atoms, 336 k-points, 84-point k-mesh for the optics, 110 bands, k·p interpolation between the k-points): 75 s on 4 vCPUs (AMD EPYC)."]}}